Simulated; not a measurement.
{"material": "amorphous Nb₂₅Zr₂₃Te₅₂ oxide", "family": "optical oxide films and glasses", "design": {"base": "Te", "second": "Zr", "second_percent": 23, "third": "Nb", "third_percent": 25, "fourth": null, "fourth_percent": 0}, "nominal_atomic_percent": {"Nb": 8.0, "O": 68.0, "Te": 16.64, "Zr": 7.36}, "method": "The learned potential PET-MAD-S 1.6 cooled 6 melts of about 100 atoms (starting temperature 3500 to 4000 K) at 77 to 88 K/ps, with its pressure corrected to DFT's, to 45% of their starting temperature, and then to 300 K in a few ps. r²SCAN+rVV10 then relaxed each glass's atoms and volume at 0 K. Springs kept the hot anions from pairing. So fast a quench leaves more disorder than a real glass has, and the composition may really crystallise or unmix. VASP then calculated the cells in r²SCAN+rVV10 at one k-point, without spin. A cell counts as relaxed if no force is over 0.15 eV/Å. A learned potential proposes how the ions follow a strain or a field, and directions in which it slides are pinned. That can leave one cell's modulus a fifth too high. The moduli are Voigt's averages, an upper bound. Neighbours are counted within 1.32 times the cation's usual distance to its three nearest anions, and their means are over the cations. The mean bond length averages each kind of bond's median. The formation energy is from the elements' crystals and molecules, whose runs had their own cutoff and k-meshes, with no correction. The electrons' responses are plain r²SCAN's. The spectrum is of independent electrons on a finer mesh, with the empty bands raised by HSE06's shift. Tauc's line is fitted where α is 30,000 to 200,000 per cm, and no gap is given where it ends well below the cells' lowest transitions. The index is at 633 nm, from ε∞ in a finite field, with that spectrum's dispersion.", "check_against_measurements": {"summary": "Against measurements on dense films and bulk glasses of oxides and oxynitrides, this method's mean error, and its root-mean-square error in a change, were: density 1% low and 5% (45 cases); Young's modulus 18% low and 21% (29 cases); index 1% high and 3% (34 cases); dielectric constant κ 3% low and 37% (76 cases); Tauc gap 13% low and 23% (31 cases, and 1 with no value). Over amorphous materials of all sorts, they were 1% high and 2% for 50 bond lengths, and 1% high and 13% for 53 coordination numbers. No formation energy or thermal conductivity was compared.", "properties": {"density": {"bar": "met", "least_change_taken_as_resolved": "12%"}, "Young's modulus": {"bar": "missed, with an error in a change of 21% (23% among films), against a bar of 11% and 64% for predicting no change", "least_change_taken_as_resolved": "26%"}, "refractive index": {"bar": "missed, with an error in a change of 4.1% among films, against a bar of 3.5% and 19% for predicting no change", "least_change_taken_as_resolved": "7%"}, "dielectric constant κ": {"bar": "missed, with an error in a change of 37% (45% among films), against a bar of 15% and 90% for predicting no change", "least_change_taken_as_resolved": "57%"}, "Tauc gap": {"bar": "missed, with an error in a change of 23%, against a bar of 9% and 39% for predicting no change", "least_change_taken_as_resolved": "26%"}, "mean bond length": {"bar": "missed, with an error in a change of 2.7% among films, against a bar of 2% and 22% for predicting no change", "least_change_taken_as_resolved": "4%"}, "mean coordination number": {"bar": "missed, with an error in a change of 13% (15% among films), against a bar of 10% and 69% for predicting no change", "least_change_taken_as_resolved": "17%"}}}, "density_g_per_cm3": {"mean": 5.164, "standard_error": 0.049, "cells": 6}, "youngs_modulus_gpa": {"mean": 60.05, "standard_error": 4.734, "cells": 6}, "refractive_index": {"mean": 2.158, "standard_error": 0.02, "cells": 4}, "static_dielectric_constant": {"mean": 22.512, "standard_error": 1.5, "cells": 4}, "tauc_gap_ev": {"mean": 3.786, "standard_error": 0.111, "cells": 4}, "mean_coordination": {"mean": 4.922, "standard_error": 0.046, "cells": 6}, "mean_bond_length_angstrom": {"mean": 2.007, "standard_error": 0.001, "cells": 6}, "formation_energy_ev_per_atom": {"mean": -2.156, "standard_error": 0.016, "cells": 6}, "reuss_lower_bound_on_youngs_modulus_gpa": 47.865, "neighbours": {"Nb": {"O": {"number": 5.875, "median_distance_angstrom": 1.986}}, "O": {"Nb": {"number": 0.691, "median_distance_angstrom": 1.986}, "Te": {"number": 0.917, "median_distance_angstrom": 1.925}, "Zr": {"number": 0.708, "median_distance_angstrom": 2.134}}, "Te": {"O": {"number": 3.74, "median_distance_angstrom": 1.925}}, "Zr": {"O": {"number": 6.568, "median_distance_angstrom": 2.134}}}, "spectrum": {"note": "Near and below the gap it includes the defect states that so fast a quench leaves.", "photon_energy_ev": [2.8, 3.3, 3.8, 4.3, 4.8, 5.3, 5.8, 6.3, 6.8], "epsilon_2": [0.0, 0.0, 0.01, 0.465, 1.581, 3.094, 4.495, 5.542, 5.845]}, "notes_on_the_results": {"remarks": ["HSE06's highest filled and lowest empty levels at Γ, which may be a defect's, lie 4.06, 3.83, 3.96, 3.82 eV apart in the cells. It puts the six levels on each side of the gap 0.96 eV further apart, on average, than r²SCAN does.", "Tauc's line is fitted to the cells' mean r²SCAN spectrum of independent electrons, raised by that much, where α is 30,000 to 200,000 cm⁻¹. α first reaches 10,000 cm⁻¹ at 4.05 eV and 100,000 cm⁻¹ at 4.60 eV.", "The cells' own indices are 2.164, 2.099, 2.177, 2.192, and those cells' mean density is 5.176 g/cm³."]}, "run_times": ["melt and quench on the learned potential PET-MAD-S 1.6 (with VASP's single points, to correct its pressure), 6 runs (100 atoms): 8,429 to 11,486 s each on 4 vCPUs (AMD EPYC).", "r²SCAN+rVV10 relaxation in VASP, 6 runs (100 atoms): 246 to 1,043 s each on 16 vCPUs (AMD EPYC, Intel Xeon).", "r²SCAN response to a field in VASP, 4 runs (100 atoms): 1,514 to 2,076 s each on 16 vCPUs (AMD EPYC, Intel Xeon).", "r²SCAN+rVV10 force constants in VASP, 4 runs (100 atoms): 425 to 1,130 s each on 16 vCPUs (AMD EPYC, Intel Xeon).", "r²SCAN+rVV10 elastic constants in VASP, 6 runs (100 atoms): 488 to 953 s each on 16 vCPUs (AMD EPYC, Intel Xeon).", "HSE06 levels in VASP, 4 runs (100 atoms): 232 to 320 s each on 16 vCPUs (AMD EPYC, Intel Xeon).", "r²SCAN optical spectrum in VASP, 4 runs (100 atoms): 474 to 835 s each on 16 vCPUs (AMD EPYC, Intel Xeon)."]}